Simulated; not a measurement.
{"formula": "Y4CNS2", "space_group": "P-3m1", "property": "plasma frequency and Fermi velocity", "method": {"name": "r²SCAN", "program": "The DFT code and BoltzTraP2 26.3.1", "known_error": "In our tests on 28 metals, its plasma frequencies missed the measured ones by 13% in the median and were mostly too high, most of all in the magnets Fe and FeSn, at 1.7 and 2.6 times the measured."}, "notes": ["BoltzTraP2 interpolated the bands from 182 irreducible k-points. The sums over the Fermi surface are at 300 K, without spin–orbit coupling. The plasma frequency is Drude's, unscreened. All electrons are taken to have one mean free path λ, which isn't calculated. Correlations that make electrons heavier are left out."], "structure": {"cell": {"a": 3.662, "c": 12.767}, "sites": [["Y", "2d", "1/3", "2/3", 0.1045], ["Y", "2d", "1/3", "2/3", 0.3977], ["C", "1a", 0, 0, 0], ["N", "1b", 0, 0, 0.5], ["S", "2d", "1/3", "2/3", 0.7442]], "relaxed_in": "r²SCAN", "starting_structure": "a calculated one from the Open Quantum Materials Database"}, "values": {"plasma_frequency_eV": 3.09, "rms_fermi_velocity_1e5_m_per_s": 5.16, "resistivity_times_mean_free_path_1e-16_ohm_m2": 27.6, "lowest_plasma_frequency_eV": 1.08, "highest_plasma_frequency_eV": 3.71, "resistivity_times_mean_free_path_along_best_axis_1e-16_ohm_m2": 19.7, "resistivity_times_mean_free_path_along_worst_axis_1e-16_ohm_m2": 145}, "ground_state": {"method": "r²SCAN", "program": "dft", "energy_above_hull_meV_per_atom": 60, "magnetic_order": "none"}, "notes_on_the_results": {"notes": ["The plasma frequency is 3.71 eV in the ab plane and 1.08 along c, with a root mean square of 3.09. On their own k-mesh, these sums have 0.25 states per eV and atom at the Fermi level.", "The resistivity times λ is 19.7 × 10⁻¹⁶ Ω m² in the ab plane and 145 along c, with a harmonic mean of 27.6."]}, "run_times": {"this_property": ["r²SCAN single point with band energies (8 atoms, 324 k-points, bands at 77 k-points): 18 s on 4 vCPUs (Intel Xeon).", "r²SCAN single point with band energies, 2 runs (8 atoms, 324 k-points): 5 s (bands at 320 k-points) and 9 s (bands at 182 k-points) on 16 vCPUs.", "BoltzTraP2, band interpolation and Boltzmann transport, 2 runs (8 atoms, 2 bands): 3 s (77 irreducible k-points) and 4 s (182 irreducible k-points) on 4 vCPUs (AMD EPYC).", "Together these used 5.4 vCPU-minutes."]}}